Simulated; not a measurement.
{"formula": "LaTa2Al4", "space_group": "I4/mmm", "property": "optical response and colour of a metal", "method": {"name": "r²SCAN", "program": "dft", "known_error": "In our tests on 21 metals, its reflectance near 633 nm missed the measured one by 4 percentage points in the median, but by 19 to 28 in copper, TiN and AuAl₂, and in an earlier test by 38 in VN."}, "notes": ["The spectrum is that of independent particles, without local fields or spin–orbit coupling. The free electrons' damping isn't calculated, but taken as 0.1 eV. The transitions between bands are smeared by 0.1 eV, and their lifetimes, which would smooth peaks and dips, are left out.", "A reflectance is a flat surface's at normal incidence, and the colour is that of its mirror reflection in daylight. They and ε are means over polarisations. The film is free-standing and has that mean ε, and the sunlight is AM1.5G. The sphere is far smaller than the wavelength, and a value for a range is a mean over photon energy. The dip is the lowest clear local minimum from 390 to 750 nm, and its place is only rough.", "r²SCAN misplaces the f levels of La, so the transitions from or to them are unreliable.", "The lowest plasmon is taken as the first energy at which ε₁ rises through zero with an ε₂ under 2, or under 5 if that zero is sharp. The strongest peak of energy loss can lie far higher. Over 8 eV ε₁ often grazes zero, so the plasmon can be many eV wide, and another zero could have counted. Its energy hasn't been tested against measurement."], "structure": {"cell": {"a": 7.006, "c": 5.502}, "sites": [["La", "2a", 0, 0, 0], ["Ta", "4d", 0, 0.5, 0.25], ["Al", "8h", 0.3067, 0.3067, 0]], "relaxed_in": "r²SCAN", "starting_structure": "a calculated one from the Alexandria database"}, "values": {"unscreened_plasma_energy_of_free_electrons_eV": 3.58, "least_unscreened_plasma_energy_over_polarisations_eV": 3.19, "polarisation_of_plasmon_and_onset": "along c", "lowest_plasmon_eV": 15.6, "interband_onset_eV": null, "reflectance_percent": {"450 nm": 59, "550 nm": 49, "633 nm": 50, "650 nm": 51}, "permittivity_at_633_nm": {"ε1": 4.4, "ε2": 19}, "dip_in_reflectance": {"wavelength_nm": 600, "reflectance_percent": 48}, "interband_ε2": {"0.5 eV": 44, "0.75 eV": 42, "1 eV": 33, "1.25 eV": 21, "1.5 eV": 23, "2 eV": 19, "3 eV": 14, "5 eV": 9.9}, "colour_CIELAB": {"L*": 76, "a*": 1, "b*": -7, "C*": 7}, "sunlight_absorbed_by_an_opaque_piece_percent": 45, "daylight_through_a_10_nm_film_percent": 21, "width_of_hyperbolic_range_eV": 0.0, "absorption_of_a_small_sphere_in_water_um2_per_um3": {"400 to 700 nm": 12, "700 to 1350 nm": 5.5}, "mean_interband_ε2_from_800_to_2500_nm": 32}, "ground_state": {"method": "r²SCAN", "program": "dft", "energy_above_hull_meV_per_atom": 75, "magnetic_order": "none"}, "notes_on_the_results": {"notes": ["The free electrons' plasma energy is 3.58 eV (3.2 across c and 4.3 along c). The plasmon is given for light polarised along c, where the crystal conducts best. That polarisation's ε₁ first rises through zero at 0.73 eV, but with an ε₂ of 52 that is too damped to count as a plasmon. The lowest zero that is sharp, or has little loss, is the plasmon at 15.60 eV.", "Up to 8 eV, the mean ε₂ of the transitions between bands has local peaks of 26 at 2.5 eV, 11 at 4.8 eV and 11 at 6.6 eV. For light polarised along c, the ε₂ of the transitions between bands is already over 1 at 0.3 eV, the lowest energy that is looked at, so no onset is given. A clear window, in which it stays under 1 just above the plasmon, is looked for only where the plasmon lies under 5 eV.", "Between 0.5 and 5 eV, a small sphere of it in water absorbs with its most prominent peak at 4.43 eV, where its cross-section for each volume is 47 μm² per μm³ and ε is 0.04 + 7.8i for the polarisation that absorbs most. The sphere's plasmon needs ε₁ near −3.5 and a small ε₂.", "From 4.76 eV to 5.64 eV, ε₁ is negative for one polarisation and positive for another, and that is the widest of several such stretches. But to count as hyperbolic it has to be larger in size than ε₂ in both, and no such range is 0.05 eV wide. Within that stretch it comes nearest at 4.84 eV, where ε is 1.8 + 9.8i across c and −2.4 + 14i along c."]}, "run_times": {"this_property": ["r²SCAN single point with independent-particle optics (7 atoms, 8×8×8 k-mesh, 88 bands, k·p interpolation between the k-points): 46 s on 4 vCPUs (AMD EPYC)."]}}